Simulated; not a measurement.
{"material": "amorphous Hf₅₄Si₂₅Al₂₁ oxynitride with 30% N", "family": "amorphous high-κ oxides", "design": {"base": "Hf", "second": "Al", "second_percent": 21, "third": "Si", "third_percent": 25, "fourth": null, "fourth_percent": 0, "nitrogen": 30}, "nominal_atomic_percent": {"Al": 7.93, "Hf": 20.39, "N": 18.67, "O": 43.56, "Si": 9.44}, "method": "One cell of this glass, which learned potentials quenched from the melt and DFT then relaxed. One cell's values scatter about the glass's. Springs kept the hot anions from pairing. So fast a quench leaves more disorder than a real glass has, and the composition may really crystallise or unmix. VASP then calculated the cells in r²SCAN+rVV10 at one k-point, without spin. A learned potential proposes how the ions follow a strain or a field, and directions in which it slides are pinned. That can leave one cell's modulus a fifth too high. The moduli are Voigt's averages, an upper bound. Neighbours are counted within 1.32 times the cation's usual distance to its three nearest anions, and their means are over the cations. The mean bond length averages each kind of bond's median. The formation energy is from the elements' crystals and molecules, with no correction. The electrons' responses are plain r²SCAN's. The spectrum is of independent electrons on a finer mesh, with the empty bands raised by HSE06's shift. Tauc's line is fitted where α is 30,000 to 200,000 per cm, and no gap is given where it ends well below the cells' lowest transitions. The index is at 633 nm, from ε∞ in a finite field, with that spectrum's dispersion.", "check_against_measurements": {"summary": "Against measurements on dense films and bulk glasses of oxides and oxynitrides, this method's mean error, and its root-mean-square error in a change, were: density 1% low and 5% (45 cases); Young's modulus 18% low and 21% (29 cases); index 1% high and 3% (34 cases); dielectric constant κ 3% low and 37% (76 cases); Tauc gap 13% low and 23% (31 cases, and 1 with no value). Over amorphous materials of all sorts, they were 1% high and 2% for 50 bond lengths, and 1% high and 13% for 53 coordination numbers. No formation energy or thermal conductivity was compared.", "properties": {"density": {"bar": "met", "least_change_taken_as_resolved": "12%"}, "Young's modulus": {"bar": "missed, with an error in a change of 21% (23% among films), against a bar of 11% and 64% for predicting no change", "least_change_taken_as_resolved": "26%"}, "refractive index": {"bar": "missed, with an error in a change of 4.1% among films, against a bar of 3.5% and 19% for predicting no change", "least_change_taken_as_resolved": "7%"}, "dielectric constant κ": {"bar": "missed, with an error in a change of 37% (45% among films), against a bar of 15% and 90% for predicting no change", "least_change_taken_as_resolved": "57%"}, "Tauc gap": {"bar": "missed, with an error in a change of 23%, against a bar of 9% and 39% for predicting no change", "least_change_taken_as_resolved": "26%"}, "mean bond length": {"bar": "missed, with an error in a change of 2.7% among films, against a bar of 2% and 22% for predicting no change", "least_change_taken_as_resolved": "4%"}, "mean coordination number": {"bar": "missed, with an error in a change of 13% (15% among films), against a bar of 10% and 69% for predicting no change", "least_change_taken_as_resolved": "17%"}}}, "atoms_in_the_cell": {"Al": 8, "Hf": 20, "N": 18, "O": 43, "Si": 9}, "density_g_per_cm3": 7.153, "youngs_modulus_gpa": 152.932, "mean_coordination": 5.243, "mean_bond_length_angstrom": 1.995, "formation_energy_ev_per_atom": -2.827, "static_dielectric_constant": 17.324, "refractive_index": 2.095, "tauc_gap_ev": 4.212, "bulk_modulus_gpa": 137.269, "shear_modulus_gpa": 58.179, "electronic_dielectric_constant": 4.229, "hse06_gap_between_levels_at_gamma_ev": 4.175, "failures": [], "structure_from_the_learned_potential": {"cubic_cell_side_angstrom": 10.51, "positions_angstrom": {"Al": [[2.181, 8.67, 4.45], [6.675, 7.163, 2.34], [8.86, 6.632, 7.453], [3.235, 3.774, 1.485], [3.803, 2.114, 9.165], [3.662, 6.12, 5.666], [7.438, 9.52, 6.83], [6.169, 4.851, 4.748]], "Hf": [[9.049, 3.357, 5.672], [9.393, 0.09, 4.863], [5.483, 8.536, 4.742], [7.376, 10.271, 2.121], [6.981, 3.839, 8.237], [9.426, 0.771, 8.691], [0.905, 5.673, 6.041], [10.33, 1.116, 1.492], [5.377, 5.306, 0.089], [3.377, 6.721, 2.129], [1.647, 2.375, 3.97], [1.084, 7.351, 9.645], [4.538, 8.735, 0.007], [0.912, 9.384, 7.154], [7.791, 3.651, 1.93], [10.089, 3.807, 9.069], [0.174, 4.986, 2.497], [4.029, 1.205, 2.11], [10.161, 8.291, 2.236], [8.616, 6.36, 0.136]], "N": [[5.957, 0.974, 2.944], [1.869, 0.668, 2.852], [2.635, 2.425, 5.939], [8.662, 5.317, 8.747], [0.227, 3.789, 7.05], [5.039, 8.392, 8.561], [8.871, 4.297, 3.664], [6.994, 6.404, 4.1], [3.839, 2.379, 0.458], [5.189, 7.197, 1.091], [0.012, 1.859, 5.314], [1.853, 8.236, 2.702], [8.551, 2.521, 8.059], [9.948, 6.735, 3.535], [9.353, 10.212, 2.877], [2.655, 5.406, 7.094], [10.452, 6.924, 0.687], [3.557, 9.976, 1.198]], "O": [[10.37, 1.98, 10.081], [8.817, 10.353, 0.008], [2.066, 5.144, 1.743], [6.364, 3.506, 3.549], [9.298, 10.0, 6.931], [3.344, 2.934, 3.064], [7.167, 5.619, 1.381], [8.05, 7.943, 9.502], [8.148, 7.984, 1.617], [7.441, 10.285, 8.457], [9.403, 4.431, 0.807], [2.882, 9.312, 7.14], [7.874, 1.733, 4.879], [4.191, 0.449, 8.673], [7.102, 4.175, 6.17], [0.441, 2.877, 2.331], [4.24, 6.751, 3.947], [0.074, 7.235, 7.412], [6.388, 9.766, 0.326], [3.659, 4.967, 9.693], [4.539, 4.487, 5.439], [7.603, 9.505, 5.075], [8.333, 1.793, 1.671], [6.003, 5.805, 8.543], [6.633, 3.723, 10.258], [0.808, 0.958, 7.656], [2.145, 7.135, 5.345], [5.08, 7.019, 6.285], [0.453, 9.168, 9.046], [2.781, 7.57, 0.048], [1.105, 4.529, 4.353], [9.15, 5.727, 5.87], [6.186, 8.802, 2.923], [5.583, 9.785, 6.511], [0.67, 9.445, 5.113], [1.122, 5.241, 9.287], [2.306, 3.013, 8.615], [5.257, 1.999, 5.41], [3.778, 9.382, 4.504], [4.865, 3.014, 7.783], [4.527, 4.9, 1.819], [7.375, 7.657, 7.13], [0.725, 9.806, 0.986]], "Si": [[7.631, 9.452, 9.839], [1.119, 2.309, 6.704], [2.529, 4.654, 8.572], [2.08, 9.758, 1.922], [5.837, 7.189, 7.724], [8.639, 5.952, 4.24], [4.224, 2.987, 6.197], [4.38, 9.711, 7.662], [6.349, 1.966, 4.222]]}}, "structure_relaxed_by_dft": {"cubic_cell_side_angstrom": 10.494, "positions_angstrom": {"Al": [[2.191, 8.661, 4.438], [6.652, 7.144, 2.337], [8.847, 6.618, 7.449], [3.243, 3.774, 1.512], [3.794, 2.126, 9.15], [3.654, 6.119, 5.667], [7.437, 9.509, 6.805], [6.151, 4.846, 4.749]], "Hf": [[9.027, 3.354, 5.684], [9.38, 0.104, 4.846], [5.49, 8.536, 4.728], [7.369, 10.254, 2.101], [6.988, 3.814, 8.225], [9.437, 0.734, 8.688], [0.889, 5.672, 6.003], [10.335, 1.107, 1.496], [5.371, 5.271, 0.093], [3.376, 6.709, 2.119], [1.638, 2.389, 3.952], [1.042, 7.363, 9.637], [4.516, 8.717, 10.487], [0.904, 9.355, 7.123], [7.747, 3.622, 1.916], [10.095, 3.787, 9.056], [0.165, 4.99, 2.476], [4.019, 1.202, 2.115], [10.132, 8.276, 2.247], [8.585, 6.326, 0.146]], "N": [[5.948, 0.965, 2.945], [1.842, 0.68, 2.801], [2.639, 2.406, 5.932], [8.661, 5.294, 8.731], [0.247, 3.789, 7.021], [5.043, 8.385, 8.535], [8.858, 4.295, 3.656], [6.978, 6.399, 4.101], [3.871, 2.401, 0.469], [5.177, 7.179, 1.075], [0.019, 1.86, 5.298], [1.853, 8.215, 2.693], [8.574, 2.515, 8.024], [9.949, 6.728, 3.565], [9.333, 10.183, 2.861], [2.644, 5.415, 7.086], [10.436, 6.879, 0.71], [3.558, 9.967, 1.191]], "O": [[10.351, 1.96, 10.072], [8.788, 10.326, 0.029], [2.069, 5.121, 1.738], [6.361, 3.498, 3.556], [9.281, 9.984, 6.887], [3.364, 2.92, 3.083], [7.139, 5.6, 1.398], [8.033, 7.911, 9.491], [8.135, 7.956, 1.619], [7.449, 10.263, 8.437], [9.37, 4.413, 0.811], [2.877, 9.302, 7.14], [7.871, 1.727, 4.874], [4.194, 0.461, 8.664], [7.077, 4.173, 6.18], [0.431, 2.889, 2.327], [4.226, 6.755, 3.94], [0.068, 7.243, 7.398], [6.365, 9.729, 0.319], [3.645, 4.989, 9.689], [4.522, 4.483, 5.434], [7.577, 9.495, 5.044], [8.332, 1.775, 1.686], [6.003, 5.797, 8.548], [6.66, 3.697, 10.266], [0.809, 0.952, 7.635], [2.145, 7.146, 5.356], [5.082, 7.007, 6.272], [0.385, 9.19, 9.018], [2.75, 7.587, 0.039], [1.135, 4.525, 4.332], [9.137, 5.702, 5.873], [6.168, 8.784, 2.901], [5.583, 9.782, 6.497], [0.681, 9.449, 5.088], [1.106, 5.263, 9.271], [2.288, 3.028, 8.64], [5.266, 1.997, 5.425], [3.778, 9.394, 4.485], [4.843, 3.022, 7.784], [4.531, 4.895, 1.836], [7.373, 7.648, 7.112], [0.714, 9.764, 0.972]], "Si": [[7.614, 9.425, 9.821], [1.118, 2.303, 6.684], [2.517, 4.671, 8.568], [2.076, 9.732, 1.903], [5.84, 7.174, 7.71], [8.624, 5.938, 4.236], [4.213, 2.985, 6.191], [4.383, 9.707, 7.648], [6.343, 1.955, 4.226]]}}, "run_times": ["melt and quench on the learned potential PET-MAD-S 1.6, 6 runs (98 to 103 atoms): 5,179 to 8,609 s each on 4 vCPUs (AMD EPYC).", "r²SCAN+rVV10 relaxation in VASP, 6 runs (98 to 103 atoms): 268 to 885 s each on 16 vCPUs (AMD EPYC, Intel Xeon).", "r²SCAN response to a field in VASP, 4 runs (98 to 103 atoms): 698 to 1,899 s each on 16 vCPUs (AMD EPYC, Intel Xeon).", "r²SCAN+rVV10 force constants in VASP, 4 runs (98 to 103 atoms): 442 to 910 s each on 16 vCPUs (Intel Xeon).", "r²SCAN+rVV10 elastic constants in VASP, 6 runs (98 to 103 atoms): 672 to 1,447 s each on 16 vCPUs (AMD EPYC, Intel Xeon).", "HSE06 levels in VASP, 4 runs (98 to 103 atoms): 127 to 196 s each on 16 vCPUs (AMD EPYC, Intel Xeon).", "r²SCAN optical spectrum in VASP, 4 runs (98 to 103 atoms): 442 to 568 s each on 16 vCPUs (AMD EPYC, Intel Xeon)."]}